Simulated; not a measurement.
{"formula": "Pb2(BO3)F", "space_group": "P6_3/m", "property": "spin–orbit splittings at the band edges", "method": {"name": "r²SCAN with spin–orbit coupling", "program": "dft", "known_error": "In our tests on 11 semiconductors with no atom heavier than tellurium, r²SCAN's split-off energies were typically 5% under the measured ones (in Carrier and Wei, arXiv:cond-mat/0403409), while its gaps are usually too narrow, and its spin splittings have had only one test against measurement (Sakano et al., arXiv:1205.3005)."}, "notes": ["The bands, and so the gap, were made self-consistent with spin–orbit coupling, with no atom moved.", "The crystal has an inversion, which with time reversal keeps every level twofold, so no band's spins are split.", "The remaining notes are on the crystal's structure and ground state.", "The gap in r²SCAN is typically 20 to 30% too narrow, by our tests.", "With spin–orbit coupling a gap in r²SCAN is usually too narrow, so it needn't be nearer the real one than the gap without."], "caution": "The crystal's structure or ground state is in some doubt; see the notes after the results.", "structure": {"cell": {"a": 7.292, "c": 14.668}, "sites": [["Pb", "12i", 0.0118, 0.3252, 0.1065], ["B", "6h", 0.0071, 0.6414, 0.25], ["O", "6h", 0.0014, 0.4489, 0.25], ["O", "12i", 0.0072, 0.7318, 0.1674], ["F", "2b", 0, 0, 0], ["F", "4f", "1/3", "2/3", 0.0705]], "relaxed_in": "r²SCAN", "starting_structure": "a measured one from the Crystallography Open Database"}, "values": {"r²SCAN_gap_without_the_coupling_eV": 3.78, "r²SCAN_gap_with_the_coupling_eV": 3.55, "valence_top_at": "Γ", "conduction_bottom_at": "Γ", "valence_spin_splitting_meV": 0, "valence_spin_splitting_coefficient_α_eV_Å": 0, "conduction_spin_splitting_meV": 0, "conduction_spin_splitting_coefficient_α_eV_Å": 0}, "ground_state": {"method": "r²SCAN", "program": "dft", "energy_above_hull_meV_per_atom": 0, "magnetic_order": "none"}, "notes_on_the_results": {"notes": ["Without the coupling, neither edge is a threefold level that lies clear of the other bands, so no split-off energy is given.", "The remaining notes are on the crystal's structure and ground state.", "The ground state's band edges weren't searched for again with spin–orbit coupling, so its gap with that may be too wide."]}, "run_times": {"this_property": ["r²SCAN+SOC single point with band energies (42 atoms, 32 k-points, with a search for the band edges over many further k-points): 35 s on 16 vCPUs (AMD EPYC)."]}}